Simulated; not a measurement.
{"conductor": "TaN (WC type)", "boundary": "(42-61) twin boundary", "disorientation_deg": 42, "series": ["The resistance of grain boundaries in TaN (WC type): twins by 180° about the boundary's normal", "The resistance of the (42-61) twin boundary in WC type conductors"], "method": "Landauer transmission at zero bias between two semi-infinite perfect crystals, from plane-wave PAW DFT in our DFT code, in r²SCAN, PBEsol and LAK (the meta-GGA of Lebeda, Aschebrock and Kümmel), all on one structure. The junction's potential comes from a slab of 290 atoms, with about 25 Å or more of each crystal, k-points that span 57 Å or more, Fermi–Dirac occupations at 300 K and no search for lower electronic states. Each crystal's potential comes from a bulk run of its own. The plane waves fade out smoothly around 510 eV in r²SCAN, 480 eV in PBEsol and 570 eV in LAK. The conductance per area, G, is averaged over the electrons' energies at 300 K, with the atoms at rest, and is summed over 1,023 inequivalent k-points in r²SCAN, which the program refined. With G₁ and G₂ the perfect crystals' ballistic conductances, the specific resistance is 1/G − (1/G₁ + 1/G₂)/2, a formula that takes the arriving electrons' directions to be randomised. 1 fΩ m² is 10⁻¹⁵ Ω m². In r²SCAN, PBEsol and LAK we left out the program's second self-consistent run, at 300 K and on refined k-points.", "structure_found_by": "The clean boundary is flat, ordered and at 0 K. 4,048 trials on interatomic potentials, ranked by the learned potential PET-MAD, proposed its forms, at the crystal's own composition. r²SCAN relaxed the best in a periodic bicrystal, whose boundaries are about 13 Å apart, and this is the lowest that ended soundly, or the simplest that ties with it. It was then set between two perfect crystals at r²SCAN's lattice, which were held at the offset of that bicrystal's grains, and r²SCAN relaxed the 19 Å between them again, in a slab with about 7 Å or more of each.", "tests": "On 15 ordered grain boundaries in 11 conductors, 25 Å of each crystal in the slab changed the resistance by at most 0.5%. Relaxing a region about 10 Å thicker around each of those boundaries changed its resistance by at most 2%. As a second code, SIESTA with TBtrans repeated 200 of our smaller ordered boundaries in PBEsol, on the same structures and by the same formula. Of those, 95 had a guest, and 183 were drawn at random. It gave no result on 2 more. Our DFT code's whole resistance differed from SIESTA's by a median 1.3%, and by at most 20%.", "lab_check": "We found no usable measurement of the resistance of a boundary or fault in such a compound. On elemental metals' clean boundaries this method missed its lab check, as in earlier studies, since real polycrystals resisted up to several times as much.", "doubts": ["Some of these results are doubtful; see the notes after them."], "results": {"r²SCAN": {"specific_resistance_fOhm_m2": 133, "conductance_per_fOhm_m2": 0.00619, "perfect_crystal's_ballistic_conductance_per_fOhm_m2": 0.0345, "percent_of_channels_reflected": 82.1, "program's_estimate_of_the_k_sum's_error_in_the_conductance_percent": 1.0}, "PBEsol": {"specific_resistance_fOhm_m2": 60.7, "conductance_per_fOhm_m2": 0.01207, "perfect_crystal's_ballistic_conductance_per_fOhm_m2": 0.0451, "percent_of_channels_reflected": 73.2, "program's_estimate_of_the_k_sum's_error_in_the_conductance_percent": 1.0}, "LAK": {"specific_resistance_fOhm_m2": 165, "conductance_per_fOhm_m2": 0.005007, "perfect_crystal's_ballistic_conductance_per_fOhm_m2": 0.0286, "percent_of_channels_reflected": 82.5, "program's_estimate_of_the_k_sum's_error_in_the_conductance_percent": 1.0}, "PBEsol+SOC": {"no_result": "It ran out of memory."}}, "range_across_methods_as_percent_of_their_mean": 87.2, "resistivity_that_one_such_boundary_across_a_line_every_10_nm_would_add_uOhm_cm": {"r²SCAN": 1330, "PBEsol": 607, "LAK": 1650}, "copper_calculated_likewise": {"boundary": "Σ5 (210)[001] symmetric tilt boundary", "specific_resistance_fOhm_m2": {"r²SCAN": 0.142, "PBEsol": 0.14, "LAK": 0.146}, "this_boundary's_over_that": {"r²SCAN": 940, "PBEsol": 430, "LAK": 1100}}, "the_boundary": {"about": "In r²SCAN, for the clean boundary in the periodic bicrystal. A bond joins unlike atoms within 2.78 Å. An atom is disturbed if its neighbours lie, as a root mean square, over a tenth of the shortest bond from their places in either grain.", "lattice_constants_A": [2.937, 2.937, 2.885], "energy_J_m2": 2.991, "excess_volume_A3_per_A2": 0.43, "repeat's_area_A2": 45.4, "the_boundary's_plane_is": "no mirror or glide plane", "disturbed_atoms_per_nm2": 52.8, "net_bonds_missing_per_nm2": 15.4, "shortest_distances_A": {"bicrystal": {"N–N": 2.7, "N–Ta": 1.99, "Ta–Ta": 2.65}, "bulk": {"N–N": 2.88, "N–Ta": 2.23, "Ta–Ta": 2.88}}}, "its_electrons": {"method": "r²SCAN", "percent_reflected_at_0.15_eV_below_the_Fermi_level_at_it_and_0.15_eV_above": [72, 83, 89], "least_and_most_Bader_charge_e": {"between_the_crystals": {"N": [-1.7, -1.6], "Ta": [1.24, 2.05]}, "in_the_lower_crystal": {"Ta": 1.66, "N": -1.66}}}, "structure": {"repeat_in_the_plane_A": [[6.4738, 0.0, 0.0], [-3.1438, 7.0195, 0.0]], "lower_crystal": {"fills_the_heights_below_A": 3.701, "vectors_A": [[6.4738, 0.0, 0.0], [-3.1438, 7.0195, 0.0], [-2.5709, 1.2196, 0.4741]], "atoms_A": [["Ta", 3.822, 3.513, 4.926], ["N", 2.537, 3.509, 6.743]]}, "atoms_between_A": [["N", 1.871, 3.21, 3.9], ["Ta", 2.491, 1.073, 3.977], ["N", -0.701, 4.43, 4.374], ["Ta", -0.081, 2.294, 4.45], ["N", 3.204, 5.649, 4.848], ["Ta", 3.822, 3.513, 4.927], ["N", 0.632, 6.867, 5.324], ["Ta", 1.252, 4.733, 5.4], ["N", 1.207, 1.067, 5.794], ["Ta", -1.319, 5.95, 5.878], ["N", 5.105, 2.29, 6.27], ["Ta", 5.726, 0.15, 6.347], ["N", 2.539, 3.509, 6.744], ["Ta", 3.157, 1.369, 6.823], ["N", -0.035, 4.732, 7.226], ["Ta", 0.584, 2.595, 7.286], ["N", -2.598, 5.945, 7.697], ["Ta", 4.489, 3.814, 7.782], ["N", 4.436, 0.144, 8.168], ["Ta", 1.92, 5.036, 8.255], ["N", 1.882, 1.361, 8.619], ["Ta", -0.648, 6.237, 8.744], ["N", -0.717, 2.592, 9.109], ["Ta", -0.089, 0.449, 9.165], ["N", 3.219, 3.818, 9.593], ["Ta", 3.828, 1.67, 9.671], ["Ta", 1.25, 2.903, 10.073], ["N", 0.64, 5.027, 10.106], ["N", -1.905, 6.209, 10.566], ["Ta", -1.327, 4.068, 10.691], ["N", 5.048, 0.445, 11.032], ["Ta", 2.593, 5.338, 11.16], ["N", 2.564, 1.658, 11.396], ["Ta", 0.046, 6.569, 11.624], ["Ta", 0.59, 0.791, 11.861], ["N", -0.033, 2.8, 11.9], ["N", 3.779, 3.994, 12.37], ["Ta", 4.406, 2.034, 12.699], ["Ta", 1.818, 3.171, 12.827], ["N", 3.369, 6.523, 13.347], ["N", -0.467, 5.397, 13.893], ["Ta", 1.948, 0.353, 14.088], ["Ta", 1.446, 6.21, 14.312], ["N", 2.039, 4.17, 14.531], ["Ta", 4.049, 4.945, 14.645], ["N", 4.743, 2.874, 14.765], ["Ta", 0.12, 3.8, 15.339], ["N", 0.843, 1.716, 15.357], ["N", 3.403, 0.442, 15.724], ["Ta", 2.773, 2.596, 15.773], ["N", 2.783, 6.253, 16.159], ["Ta", 5.34, 1.356, 16.205], ["N", -1.12, 5.016, 16.648], ["Ta", 1.402, 0.132, 16.767], ["N", 1.461, 3.807, 17.142], ["Ta", 0.846, 5.949, 17.201], ["N", 4.037, 2.583, 17.588], ["Ta", 3.412, 4.724, 17.655], ["N", 0.124, 1.361, 18.088], ["Ta", -0.495, 3.502, 18.148], ["N", 2.702, 0.146, 18.555], ["Ta", 2.081, 2.288, 18.629], ["N", 2.128, 5.95, 19.023], ["Ta", 4.653, 1.068, 19.094], ["N", -1.778, 4.727, 19.495], ["Ta", -2.398, 6.863, 19.577], ["N", 0.794, 3.511, 19.974], ["Ta", 0.176, 5.645, 20.049], ["N", 3.367, 2.29, 20.445], ["Ta", 2.746, 4.427, 20.52], ["N", 5.935, 1.071, 20.921], ["Ta", -1.158, 3.207, 20.996], ["N", -1.111, 6.87, 21.395], ["Ta", 1.414, 1.988, 21.472], ["N", 1.461, 5.651, 21.869], ["Ta", 3.985, 0.769, 21.945], ["N", 4.03, 4.433, 22.344], ["Ta", 3.412, 6.569, 22.42]], "upper_crystal": {"fills_the_heights_above_A": 22.62, "vectors_A": [[-6.4738, 0.0, 0.0], [3.1438, -7.0195, 0.0], [2.5709, -1.2196, 0.4741]], "atoms_A": [["Ta", -0.492, 3.506, 18.156], ["N", 0.793, 3.511, 19.973]]}}, "notes_on_the_results": {"doubts": ["In r²SCAN, PBEsol and LAK: a crystal has few channels. "]}, "run_times": ["r²SCAN relaxation between two leads, in our DFT code (138 atoms): 563 s on 32 vCPUs (Intel Xeon).", "r²SCAN transmission in our DFT code (290 atoms): 779 s on one H100.", "PBEsol transmission in our DFT code (290 atoms): 1,233 s on one H100.", "LAK transmission in our DFT code (290 atoms): 796 s on one H100.", "transmission in our DFT code, with no result as it ran out of memory, 3 runs: 6 to 8 s each on one H100.", "PBEsol+SOC transmission in our DFT code, in which at least one calculation stopped for want of memory, 3 runs: 3 to 5 s each on 32 vCPUs (Intel Xeon)."]}